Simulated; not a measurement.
{"formula": "Sr3Al2WO9", "space_group": "P-3m1", "property": "relaxed structure and formation energy", "method": {"name": "r²SCAN", "program": "dft", "known_error": "On oxides and halides in our tests, it missed measured formation enthalpies by 0.07 eV per atom and volumes by 1% on average. Its competing phases and elements may have used any of our builds. Put on one zero, their energies agreed within 0.13 meV per atom in nine of ten, but about one magnetic run in fifty ended in another state."}, "notes": ["A learned potential took the relaxation's first steps, and DFT finished it. No distortion of lower symmetry was looked for, except any that an order of spins or orbitals brings, so the crystal may be unstable against one.", "The values with spin–orbit coupling rest on a further run, with no atom moved. All the others leave it out.", "The hull is built from a list of measured and predicted phases of these elements, in the same method. Most of those were relaxed by a learned potential and then loosely by DFT, which in a few left the potential's cell as it was.", "In our tests the cohesive energies of 22 transition metals missed by 0.4 eV per atom on average, and a compound carries its elements' errors in proportion.", "A label such as Sr1 counts that element's sites, in the structure's order.", "The formation energy is relative to fcc Sr (ferromagnetic in r²SCAN, unlike the real metal; the moments lower that metal by about 8 meV per Sr atom), fcc Al, bcc W and O₂ molecules.", "Our list of phases has no other structure of this formula, so none was compared.", "The gap in r²SCAN is typically 20 to 30% too narrow, by our tests.", "With spin–orbit coupling a gap in r²SCAN is usually too narrow, so it needn't be nearer the real one than the gap without."], "values": {"formation_energy_eV_per_atom": -3.142, "energy_above_hull_meV_per_atom": 0, "cohesive_energy_eV_per_atom": 6.22, "band_gap_eV": 2.48, "gap_is_direct": false, "least_direct_gap_eV": 2.56, "density_g_per_cm3": 6.28, "volume_Å3_per_atom": 11.36, "magnetic_order": "none", "formation_energy_with_spin_orbit_eV_per_atom": -3.138, "band_gap_with_spin_orbit_eV": 2.37, "least_direct_gap_with_spin_orbit_eV": 2.45, "dimensions_of_bonding": 3, "is_polar": false, "nearest_neighbours_Å": {"Al–O": 1.85, "W–O": 1.92, "Sr–O": 2.62}, "neighbours": {"Sr1": "12 O (6 at 2.71 and 6 at 2.73 Å) [SrO₁₂ cuboctahedron]", "Sr2": "12 O (3 at 2.62, 6 at 2.72 and 3 at 2.82 Å) [SrO₁₂ cuboctahedron]", "Al": "6 O (3 at 1.85 and 3 at 2.00 Å) [AlO₆ octahedron, angles 85 to 94°]", "W": "6 O at 1.92 Å [WO₆ octahedron]", "O1": "2 Al at 1.85 Å (180° apart) and 4 Sr (2 at 2.62 and 2 at 2.71 Å)", "O2": "1 W at 1.92 Å, 1 Al at 2.00 Å (W–O–Al 176°) and 4 Sr (2 at 2.72, 1 at 2.73 and 1 at 2.82 Å)"}, "shortest_distances_of_other_pairs_Å": {"Sr–Al": 3.09, "Sr–W": 3.34, "Al–Al": 3.7, "Sr–Sr": 3.77, "Al–W": 3.92}, "lowest_mixture_of_other_formulas": [{"formula": "Sr2WO5", "space_group": "C2/m", "share_of_atoms": 0.533, "formation_energy_eV_per_atom": -2.97, "structure_is_from": "our own calculations"}, {"formula": "SrAl2O4", "space_group": "P2_1", "share_of_atoms": 0.467, "formation_energy_eV_per_atom": -3.323, "structure_is_from": "the Materials Project"}], "energy_above_that_mixture_meV_per_atom": -7}, "structure": {"cell": {"a": 5.426, "c": 6.684}, "sites": [["Sr", "1a", 0, 0, 0], ["Sr", "2d", "1/3", "2/3", 0.3143], ["Al", "2d", "1/3", "2/3", 0.8522], ["W", "1b", 0, 0, 0.5], ["O", "3e", 0.5, 0, 0], ["O", "6i", 0.1669, 0.8331, 0.6651]], "relaxed_in": "r²SCAN", "before_relaxation": {"source": "a calculated one from the Alexandria database", "space_group": "P-3m1", "cell": {"a": 5.492, "c": 6.773}, "sites": [["Sr", "1a", 0, 0, 0], ["Sr", "2d", "1/3", "2/3", 0.3118], ["Al", "2d", "1/3", "2/3", 0.8527], ["W", "1b", 0, 0, 0.5], ["O", "3e", 0.5, 0, 0], ["O", "6i", 0.1675, 0.8325, 0.6662]]}}, "notes_on_the_results": {"notes": ["Through its 12 O, Sr1 shares faces with 6 Sr, 6 Al and 2 W, and corners with 12 Sr. Through its 12 O, Sr2 shares faces with 6 Sr, 5 Al and 3 W, and corners with 12 Sr. Through its 6 O, Al shares faces with 8 Sr, and corners with 3 Al (Al–O–Al 180°) and 3 W. Through its 6 O, W shares faces with 8 Sr, and corners with 6 Al.", "The relaxed crystal is itself among the listed phases, one from Alexandria.", "No moments survive from a start with parallel spins.", "The band gap is indirect, from A to Γ. The least direct gap lies at Γ."]}, "run_times": {"relaxation_and_ground_state": ["The learned potential PET-MAD, first guess at the structure, which DFT may not use (15 atoms): 9 s on 4 vCPUs (Intel Xeon).", "r²SCAN single point, 3 runs (15 atoms): from 8 s (36 k-points) to 13 s (288 k-points) on 4 vCPUs (AMD EPYC), summing to 32 s.", "r²SCAN relaxation (15 atoms, 72 k-points, 6 steps): 12 s on 4 vCPUs (AMD EPYC).", "r²SCAN single point with band energies, 2 runs (15 atoms, 72 k-points): 10 s (bands at 8 k-points) and 15 s (bands at 60 k-points) on 4 vCPUs (AMD EPYC).", "r²SCAN+SOC single point with band energies, 2 runs (15 atoms, 36 k-points): 8 s (bands at 9 k-points) and 10 s (with a search for the band edges over many further k-points) on 16 vCPUs (AMD EPYC).", "Together these used 10 vCPU-minutes."]}}